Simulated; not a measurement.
{"formula": "C15H13ClN2O2S", "space_group": "P-1", "property": "point defect", "of": {"defect": "Cl vacancy"}, "method": {"name": "r²SCAN+rVV10 supercell at one k-point, searched from several starting structures in PBEsol, corrected for its size, and set against HSE06's band edges", "program": "VASP 6.6.1, with our DFT code for the band edges and the permittivity, and pydefect 0.10.1 for the correction", "known_error": "Seven anion vacancies' levels were 0.6 eV from measured ones on average; formation energies were 0.5 eV off for Schottky and Frenkel pairs, nearly all in halides, and a like calculation of neutral oxygen vacancies was 0.8 eV off."}, "notes": ["Charges from +3 to −1 were calculated, in a supercell of 136 atoms whose images lie 11.3 Å apart. There, at one mean-value k-point, away from Γ, VASP relaxed five defect structures with PBEsol, and then, with r²SCAN+rVV10, the best at each charge that the defect held. A relaxation stops, often at its first step in the second functional, once it is predicted to gain under 4 meV more in the first or 8 meV in the second, and that gain is counted. One that runs out of steps may have up to 50 meV left. The size correction (after Kumagai and Oba) uses a static permittivity of 2.9 to 4.2 by axis.", "The remaining notes are on the crystal's structure and ground state.", "In a crystal of molecules, the gap in r²SCAN+rVV10 was typically 35 to 45% narrower than by G₀W₀ in our tests."], "caution": "Some of these results are doubtful; see the notes after them.", "structure": {"cell": {"a": 6.081, "b": 9.97, "c": 11.435, "alpha": 93.91, "beta": 93.88, "gamma": 93.91}, "sites": [["C", "2i", 0.0003, 0.3663, 0.3024], ["C", "2i", 0.001, 0.6531, 0.095], ["C", "2i", 0.0222, 0.7863, 0.2815], ["C", "2i", 0.0585, 0.8861, 0.8179], ["C", "2i", 0.0874, 0.3122, 0.7986], ["C", "2i", 0.1236, 0.2, 0.1644], ["C", "2i", 0.1565, 0.3284, 0.2242], ["C", "2i", 0.1807, 0.7197, 0.6788], ["C", "2i", 0.2041, 0.7128, 0.0706], ["C", "2i", 0.2104, 0.8461, 0.7394], ["C", "2i", 0.2246, 0.8461, 0.2544], ["C", "2i", 0.2447, 0.9888, 0.4296], ["C", "2i", 0.318, 0.8081, 0.1502], ["C", "2i", 0.3467, 0.4242, 0.205], ["C", "2i", 0.3877, 0.405, 0.6821], ["H", "2i", 0.0198, 0.4657, 0.3484], ["H", "2i", 0.0503, 0.1862, 0.6378], ["H", "2i", 0.0921, 0.419, 0.9679], ["H", "2i", 0.0786, 0.9844, 0.8653], ["H", "2i", 0.0845, 0.0281, 0.4081], ["H", "2i", 0.2246, 0.9068, 0.4879], ["H", "2i", 0.2762, 0.6839, -0.0108], ["H", "2i", 0.2967, 0.6883, 0.6161], ["H", "2i", 0.3515, 0.9145, 0.7258], ["H", "2i", 0.3561, 0.0698, 0.4729], ["H", "2i", 0.3705, 0.4806, 0.3828], ["H", "2i", 0.3649, 0.4378, 0.8533], ["H", "2i", 0.4776, 0.8549, 0.1334], ["O", "2i", 0.3418, 0.9443, 0.3256], ["O", "2i", 0.4256, 0.4325, 0.1096], ["N", "2i", 0.2894, 0.3823, 0.7807], ["N", "2i", 0.4265, 0.5045, 0.304], ["S", "2i", 0.3069, 0.341, 0.5452], ["Cl", "2i", 0.3107, 0.1398, 0.0699]], "relaxed_in": "r²SCAN+rVV10", "starting_structure": "a measured one from the Crystallography Open Database"}, "values": {"stable_charges": null, "transition_levels": null, "formation_energy_with_fermi_level_at_valence_band_top_eV": null, "formation_energy_with_fermi_level_in_mid_gap_eV": null}, "ground_state": {"method": "r²SCAN+rVV10", "program": "our DFT code", "energy_above_hull_meV_per_atom": 250, "magnetic_order": "none"}, "notes_on_the_results": {"notes": ["The band edges are HSE06's, by our DFT code, 3.1 eV apart. Aligned by the mean electrostatic potential, HSE06's valence-band top lies 0.37 eV below r²SCAN+rVV10's, and its conduction-band bottom 0.35 eV above r²SCAN+rVV10's, whose gap is 2.35 eV with the supercell's settings. Unless it is said below, a deep level stays put while those edges move, so its depth changes by that edge's shift.", "The defect's levels aren't settled, since at a charge of +1 a run didn't finish or didn't settle.", "The study goes on without counting those runs of the defect, so none of the numbers below is settled. That leaves no calculated state at a charge of +1, though one there may be stable. It may lie far lower, so any formation energy below may be far too high, and any charge beyond those that were calculated is a guess. As the Fermi level rises through the gap, the defect's charge goes from 0 to −1. (0/−1) lies 2.94 eV above the valence-band top and 0.12 eV below the conduction-band bottom.", "At a charge of 0, with one unpaired electron and 72% of the atoms' spin on one C, its nearest C (at first 1.73 Å away) moves about 0.05 Å inwards. At a charge of −1, its nearest C (at first 1.73 Å away) moves about 0.35 Å inwards.", "Formation energy, not settled: 0.72 eV with the Fermi level in mid-gap (0.72 eV at the valence-band top and 0.60 eV at the conduction-band bottom), with a chemical potential, counted from the element at 0 K, of −2.21 eV for Cl, in equilibrium with elemental C, solid CH₄ from the Materials Project, solid NH₄Cl from the Materials Project, solid (NH₄)₂S₅ from the Materials Project and solid (NH₄)₂S from OQMD. By these energies the crystal can't form from Cl₂, H₂, N₂ and O₂ at 1000 K and 1 bar (−1.20 eV for Cl, −0.71 eV for H, −1.03 eV for N and −1.10 eV for O), so, of the growths that its competing phases allow, the one that needs the least of those gases is taken, whether or not it is the best. These energies put the crystal 250 meV per atom above its competing phases of other formulas, so it is taken as level with them, which narrows the chemical potentials' range or fixes them.", "At a charge of +1 at least one starting structure didn't settle, or rearranged the whole cell, and is left out. (0/−1) lies inside r²SCAN+rVV10's own conduction band, and is in the gap only if it really stays put while that edge moves to HSE06's."]}, "run_times": {"this_property": ["Our DFT code, r²SCAN single point, 2 runs (68 atoms): 10 s (16 k-points) and 32 s (60 k-points) on 16 vCPUs (Intel Xeon).", "Our DFT code, r²SCAN single point with band energies, 3 runs (68 atoms): from 11 s (32 k-points, bands at 4 k-points) to 22 s (16 k-points, bands at 86 k-points) on 16 vCPUs (AMD EPYC), summing to 47 s.", "Our DFT code, HSE06 single point with band energies (68 atoms, 16 k-points, bands at 1 k-point): 6.8 min on 32 vCPUs (Intel Xeon).", "Our DFT code, r²SCAN DFPT Γ-point phonons, permittivity and Born charges with their ground state (68 atoms, 24 k-points, further k-points of its own for the field's response): 5.5 min on 16 vCPUs (Intel Xeon).", "pydefect, finite-size charge corrections, 4 runs: 2 to 4 s each on 4 vCPUs, summing to 12 s.", "Its runs, timed or not, include those on the perfect crystal, and any on an element, but not those behind its hull of competing phases."]}}